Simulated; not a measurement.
{"formula": "Li3Mg2NbO6", "space_group": "Fddd", "property": "spin–orbit splittings at the band edges", "method": {"name": "r²SCAN with spin–orbit coupling", "program": "dft", "known_error": "In our tests on 11 semiconductors with no atom heavier than tellurium, r²SCAN's split-off energies were typically 5% under the measured ones (in Carrier and Wei, arXiv:cond-mat/0403409), while its gaps are usually too narrow, and its spin splittings have had only one test against measurement (Sakano et al., arXiv:1205.3005)."}, "notes": ["The bands, and so the gap, were made self-consistent with spin–orbit coupling, with no atom moved.", "The crystal has an inversion, which with time reversal keeps every level twofold, so no band's spins are split.", "Coordinates of k are in the reciprocal axes of the conventional cell.", "The remaining notes are on the crystal's structure and ground state.", "In a wide-gap oxide of Ti, V, Nb, Ta, Mo or W, the gap in r²SCAN is typically 0 to 15% below the measured edge of absorption, by our tests."], "values": {"r²SCAN_gap_without_the_coupling_eV": 4.18, "r²SCAN_gap_with_the_coupling_eV": 4.18, "valence_top_at": "zone-boundary point k = (0, 0, 1)", "conduction_bottom_at": "Γ", "valence_spin_splitting_meV": 0, "valence_spin_splitting_coefficient_α_eV_Å": 0, "conduction_spin_splitting_meV": 0, "conduction_spin_splitting_coefficient_α_eV_Å": 0}, "structure": {"origin_choice": 2, "cell": {"a": 5.792, "b": 8.802, "c": 17.392}, "sites": [["Li", "8a", 0.125, 0.125, 0.125], ["Li", "16g", 0.125, 0.125, 0.457], ["Mg", "16g", 0.125, 0.125, 0.2893], ["Nb", "8b", 0.125, 0.125, 0.625], ["O", "16f", 0.125, 0.3983, 0.125], ["O", "32h", 0.119, 0.3617, 0.9558]], "relaxed_in": "r²SCAN", "starting_structure": "a calculated one from the Open Quantum Materials Database"}, "ground_state": {"method": "r²SCAN", "program": "dft", "energy_above_hull_meV_per_atom": 0, "magnetic_order": "none"}, "notes_on_the_results": {"notes": ["Without the coupling, neither edge is a threefold level that lies clear of the other bands, so no split-off energy is given."]}, "run_times": {"this_property": ["r²SCAN+SOC single point with band energies (24 atoms, 48 k-points, with a search for the band edges over many further k-points): 19 s on 16 vCPUs (Intel Xeon)."]}}